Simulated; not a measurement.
{"formula": "CaGe2Br6", "space_group": "C2/m", "property": "orbital make-up of the electronic states", "method": {"name": "r²SCAN+rVV10, with Löwdin's projections of the states", "program": "our DFT code", "known_error": "In our tests on 61 crystals, our DFT code and VASP agreed within 0.05 eV on a centre and 1 point on a share nine times in ten, but another choice of orbitals often changes a share by 10 to 60% of itself, and typically moves a centre by 0.1 eV, or by 0.3 for an early metal's d and 0.7 for a metal's p."}, "notes": ["Our DFT code projects the states on free atoms' orbitals, made orthogonal by Löwdin's method, and our own script averages over energy, so counts and shares are approximate.", "A shell's centre is the mean energy of the middle 80% of its filled states, over all its element's atoms, and its marks are the means around their 10% and 90% points. Its count includes its share of the bonds, so a formally empty shell has one too.", "Energies are from the valence-band top, and states are counted down to −17 eV. A shell may have gaps between its marks, so its centre is a mean and needn't be a level. Weight in a distant band can pull a mark far out, and the centre too.", "The shares of the highest filled and the lowest empty state are means over any states that are degenerate with them. Those within 0.3 eV can differ, since a flatter band nearby can outweigh that state.", "The rest of the states lies in shells that aren't named, such as most elements' outer s, or in no orbital, as between the atoms. Most metals' empty p shells aren't projected on, so their neighbours' counts and shares take in part of that weight.", "The empty d shell of Ca is projected on for the shares, and not for the counts.", "The d shell of Ca is wide enough to take in part of the neighbours' states, so its weight in the filled states can be too high.", "These states are calculated without spin–orbit coupling, which would split Br 4p.", "The remaining notes are on the crystal's structure and ground state.", "The gap of a halide in r²SCAN+rVV10 is typically 25 to 35% too narrow, by our tests."], "structure": {"cell": {"a": 14.437, "b": 4.066, "c": 9.454, "beta": 102.4}, "sites": [["Ca", "2a", 0, 0, 0], ["Ge", "4i", 0.3312, 0, 0.6629], ["Br", "4i", 0.0309, 0, 0.3123], ["Br", "4i", 0.3074, 0, 0.3603], ["Br", "4i", 0.3569, 0, 0.9668]], "relaxed_in": "r²SCAN+rVV10", "starting_structure": "a calculated one from the Alexandria database"}, "values": {"filled_shells": {"Ge 4s": {"electrons_per_atom": 2.0, "centre_eV": -6.03, "lower_mark_eV": -8.5, "upper_mark_eV": -0.2}, "Ge 4p": {"electrons_per_atom": 1.6, "centre_eV": null, "lower_mark_eV": null, "upper_mark_eV": -2.3}, "Br 4p": {"electrons_per_atom": 5.4, "centre_eV": -2.21, "lower_mark_eV": -3.8, "upper_mark_eV": -0.9}}, "shares_within_0.3_eV_of_the_valence_band_top_percent": {"Br 4p": 73, "Ge 4s": 24, "Ca 3d": 1, "Ge 4p": 1, "the rest": 1}, "shares_within_0.3_eV_of_the_conduction_band_bottom_percent": {"Ge 4p": 77, "Br 4p": 10, "Ca 3d": 1, "the rest": 12}, "shares_of_the_highest_filled_state_percent": {"Br 4p": 74, "Ge 4s": 24, "Ca 3d": 1, "the rest": 1}, "shares_of_the_lowest_empty_state_percent": {"Ge 4p": 79, "Br 4p": 7, "the rest": 13}}, "ground_state": {"method": "r²SCAN+rVV10", "program": "our DFT code", "energy_above_hull_meV_per_atom": 12, "magnetic_order": "none"}, "notes_on_the_results": {"notes": ["Part of Ge 4p lies far down, among the s bands, which pull its lower mark down to −13.6 eV, and can pull its centre too, which comes out at −4.17 eV, so neither is given as a value."]}, "run_times": {"this_property": ["Our DFT code, r²SCAN+rVV10 single point with density of states, 2 runs (9 atoms, 147 k-points, 1,176-point k-mesh for the density of states): 27 s each on 16 vCPUs (AMD EPYC).", "Of these, the runs added for the analysis of the shells (methods run: r²SCAN+rVV10) used 7.2 vCPU-minutes.", "Of these, the runs added for the analysis of the band edges (methods run: r²SCAN+rVV10) used 7.2 vCPU-minutes.", "A calculation may also rest on runs that weren't added for it."]}}